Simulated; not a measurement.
{"formula": "RbPb2Ta3O10", "space_group": "P4/mmm", "property": "band gap", "method": {"name": "HSE06, without phonons or spin–orbit coupling, but for the values that name the coupling", "program": "dft", "known_error": "In our tests on 25 oxides of early transition metals to which it gave 2 to 4 eV, HSE06 missed the measured gap, mostly an edge of absorption, by 0.4 eV on average, and was usually too wide."}, "notes": ["The change that spin–orbit coupling makes to the gap is from HSE06 made self-consistent with it."], "structure": {"cell": {"a": 3.941, "c": 15.345}, "sites": [["Rb", "1a", 0, 0, 0], ["Pb", "2g", 0, 0, 0.3529], ["Ta", "1d", 0.5, 0.5, 0.5], ["Ta", "2h", 0.5, 0.5, 0.2137], ["O", "2e", 0, 0.5, 0.5], ["O", "2h", 0.5, 0.5, 0.0984], ["O", "2h", 0.5, 0.5, 0.3708], ["O", "4i", 0, 0.5, 0.2384]], "relaxed_in": "r²SCAN", "starting_structure": "a calculated one, made by putting other elements into a structure from the Materials Project or the Crystallography Open Database and relaxing it with the learned potential PET-OMat"}, "values": {"band_gap_eV": 3.14, "gap_type": "indirect", "valence_top_at": "R", "conduction_bottom_at": "Z", "least_direct_gap_eV": 4.11, "least_direct_gap_at": "Γ", "band_gap_with_spin_orbit_eV": 3.13, "least_direct_gap_with_spin_orbit_eV": 4.08}, "ground_state": {"method": "r²SCAN", "program": "dft", "energy_above_hull_meV_per_atom": 26, "band_gap_eV": 2.44, "band_gap_with_spin_orbit_eV": 2.42, "magnetic_order": "none"}, "run_times": {"this_property": ["HSE06 single point with band energies, 2 runs (16 atoms): 21 s (18 k-points, bands at 2 k-points) and 30 s (36 k-points, bands at 3 k-points) on 16 vCPUs (Intel Xeon).", "HSE06+SOC single point with band energies (16 atoms, 18 k-points, bands at 2 k-points): 2.5 min on 16 vCPUs (Intel Xeon).", "Together these used 54 vCPU-minutes."]}}